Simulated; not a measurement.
{"formula": "HfPdSi", "space_group": "Pnma", "property": "Seebeck coefficient against doping and temperature", "of": {"carriers": "holes"}, "method": {"name": "Boltzmann equation at a constant relaxation time, on r²SCAN's bands with spin–orbit coupling", "program": "The DFT code and BoltzTraP2 26.3.1", "known_error": "In our tests on six undoped semimetals at 300 K, it had the wrong sign in four, and missed the measured coefficients by 9 to 177 μV/K. In later tests with the DFT code on ScAs and WSi₂, whose bands overlap by over 1 eV, it had the right signs, and missed their small coefficients by up to 7 μV/K. Our only test on a doped crystal whose bands overlap by over 0.1 eV in r²SCAN was Cu₃SbSe₄, which is really a semiconductor, and there it missed measured coefficients by up to 340 μV/K."}, "notes": ["BoltzTraP2 interpolated the bands from 692 k-points that symmetry leaves distinct, and misses further points near the edges by about 2 meV.", "Each mass is that of one parabolic band with as many holes and the same conductivity or Seebeck coefficient. Those are of the holes alone, and count the undoped crystal's own among them.", "The values without an axis are for grains of all orientations side by side.", "While one sign of carrier conducts, the coefficient depends on how the relaxation time changes with energy, and not on its length. The second set of values has scattering in proportion to the density of states, which in doped crystals missed measurements by more, nearly always falling short, and sometimes had the wrong sign. Among undoped semimetals it had the measured sign in CoSi, NbP, NbAs, TaAs and ScAs, but on r²SCAN's bands not in Fe₂VAl.", "Doping only moves the Fermi level in the static crystal's bands, which is crude at 10²¹ per cm³. Phonon drag and polarons are left out, and whether the crystal can be so doped or so heated isn't calculated."], "caution": "Some of these results are doubtful; see the notes after them.", "structure": {"cell": {"a": 6.572, "b": 3.869, "c": 7.563}, "sites": [["Hf", "4c", 0.0274, 0.25, 0.1792], ["Pd", "4c", 0.1425, 0.25, 0.5621], ["Si", "4c", 0.2587, 0.25, 0.876]], "relaxed_in": "r²SCAN", "starting_structure": "a measured one from the Crystallography Open Database"}, "values": {"net_doping_per_cm3": [1e+18, 1e+19, 1e+20, 1e+21], "seebeck_coefficient_microvolt_per_K": {"300 K": [-1, 1, 16, 51], "600 K": [-4, -2, 14, 67], "900 K": [-13, -12, -1, 61]}, "seebeck_coefficient_with_scattering_by_density_of_states_microvolt_per_K": {"300 K": [-18, -18, -22, -13], "600 K": [-28, -29, -33, -36], "900 K": [-26, -27, -30, -42]}, "seebeck_coefficient_by_axis_microvolt_per_K": {"a": {"300 K": [28, 29, 37, 50], "600 K": [46, 47, 58, 69], "900 K": [34, 35, 45, 73]}, "b": {"300 K": [-19, -18, -9, 51], "600 K": [-29, -28, -17, 62], "900 K": [-28, -27, -19, 55]}, "c": {"300 K": [-5, -1, 36, 53], "600 K": [-16, -13, 13, 70], "900 K": [-39, -37, -23, 54]}}, "conductivity_over_relaxation_time_1e18_per_ohm_m_s": {"300 K": [20, 20, 21, 43], "600 K": [25, 25, 26, 41], "900 K": [32, 32, 32, 41]}, "conductivity_over_relaxation_time_by_axis_1e18_per_ohm_m_s": {"a": {"300 K": [19, 20, 22, 52], "600 K": [22, 23, 24, 47], "900 K": [28, 28, 29, 43]}, "b": {"300 K": [29, 29, 28, 38], "600 K": [35, 35, 33, 40], "900 K": [42, 42, 41, 45]}, "c": {"300 K": [12, 12, 13, 41], "600 K": [19, 19, 19, 35], "900 K": [27, 27, 27, 33]}}, "undoped_seebeck_coefficient_microvolt_per_K": {"300 K": -1, "600 K": -4, "900 K": -13}, "undoped_seebeck_coefficient_with_scattering_by_density_of_states_microvolt_per_K": {"300 K": -18, "600 K": -28, "900 K": -26}, "undoped_seebeck_coefficient_by_axis_microvolt_per_K": {"a": {"300 K": 28, "600 K": 46, "900 K": 33}, "b": {"300 K": -19, "600 K": -29, "900 K": -28}, "c": {"300 K": -6, "600 K": -16, "900 K": -39}}, "undoped_conductivity_over_relaxation_time_1e18_per_ohm_m_s": {"300 K": 20, "600 K": 25, "900 K": 32}, "undoped_conductivity_over_relaxation_time_by_axis_1e18_per_ohm_m_s": {"a": {"300 K": 19, "600 K": 22, "900 K": 28}, "b": {"300 K": 29, "600 K": 35, "900 K": 42}, "c": {"300 K": 12, "600 K": 19, "900 K": 27}}, "undoped_carriers_of_each_sign_per_cm3": {"300 K": 1.1e+20, "600 K": 1.8e+20, "900 K": 3.2e+20}, "fermi_level_below_the_valence_band_top_eV": {"300 K": [0.18, 0.18, 0.21, 0.33], "600 K": [0.16, 0.17, 0.19, 0.31], "900 K": [0.16, 0.16, 0.17, 0.29]}, "conductivity_mass_in_electron_masses": {"300 K": [0.35, 0.36, 0.39, 0.67], "600 K": [0.48, 0.48, 0.51, 0.77], "900 K": [0.67, 0.68, 0.7, 0.91]}, "seebeck_mass_in_electron_masses": {"300 K": [0.68, 0.7, 0.86, 1.9], "600 K": [1.0, 1.0, 1.1, 1.6], "900 K": [1.3, 1.3, 1.3, 1.5]}, "highest_power_factor_over_relaxation_time_1e10_W_per_m_K2_s": {"300 K": 11, "600 K": 18, "900 K": 15}, "doping_at_that_power_factor_per_cm3": {"300 K": 9e+20, "600 K": 1e+21, "900 K": 1e+21}, "seebeck_coefficient_at_that_power_factor_microvolt_per_K": {"300 K": 53, "600 K": 67, "900 K": 61}, "overlap_of_these_bands_eV": 0.33}, "ground_state": {"method": "r²SCAN", "program": "dft", "energy_above_hull_meV_per_atom": 0, "magnetic_order": "none"}, "notes_on_the_results": {"notes": ["The undoped crystal's own electrons and holes change the coefficient by 10 μV/K or more up to 10²⁰ per cm³ at 300 K, up to 10²¹ at 600 K and up to 10²¹ at 900 K, and the second set's often at heavier doping and lower temperature too. Those values, of which some even have their sign reversed, hang on the overlap, and on giving electrons and holes the same relaxation time. HSE06 gives these bands no gap.", "The bands have an overlap of 0.33 eV, against an overlap of 0.36 eV without spin–orbit coupling. A narrow gap or an overlap can change much with the method, and these results with it.", "Within 0.3 eV of their top, the valence bands have maxima at a point near k = (0.43, 0, 0) (2 valleys), at a point near k = (0.02, 0, 0.35) (2 valleys, 0.18 eV lower) and at a point near k = (0.33, 0.16, 0.31) (8 valleys, 0.29 eV lower). Here k is in the reciprocal axes of the conventional cell. Valleys with a barrier of under 15 meV between them count as one.", "If the real crystal has a gap, even HSE06 may leave it too narrow or closed, since the structure was relaxed without one, which can move the bonds that set it.", "The undoped values hang on the overlap, and the coefficient above all on the assumption that electrons and holes have the same relaxation time.", "The highest power factor is sought among the dopings of 10¹⁷ to 10²¹ per cm³ that give the coefficient the carriers' own sign, and leave the Fermi level within 0.5 eV of the overlap. At 600 and 900 K it is still rising at one of those limits. At 300, 600 and 900 K its coefficient is under 100 μV/K in size, so the carriers' own conduction of heat would leave a poor thermoelectric.", "The remaining notes are on the crystal's structure and ground state.", "Learned potentials relaxed some other structures of this formula and put them higher, and DFT didn't calculate them, so one may still be lower."]}, "run_times": {"this_property": ["r²SCAN+SOC single point with band energies, 6 runs (12 atoms, 280 k-points): from 40 s (bands at 46 k-points) to 93 s (bands at 173 k-points) on 16 vCPUs, summing to 5.8 min.", "BoltzTraP2, band interpolation and Boltzmann transport (12 atoms, 11 bands, 692 irreducible k-points): 19 s on 4 vCPUs (Intel Xeon).", "BoltzTraP2, band interpolation and search for valleys (12 atoms, 11 bands, 692 irreducible k-points): 16 s on 4 vCPUs (Intel Xeon).", "Together these used 96 vCPU-minutes."]}}